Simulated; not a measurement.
{"formula": "ScAl7N8", "space_group": "Cm", "property": "a dopant's or impurity's charge states, levels and formation energy", "of": {"defect": "Ba on Sc's site"}, "series": ["Guests on Sc's site in ScAl7N8 (Cm)", "Ba on Sc's site in different crystals"], "results": {"r²SCAN": {"method": {"name": "r²SCAN supercell at one k-point, searched from several starting structures in PBEsol, corrected for its size, and set against HSE06's band edges, with the energies of the states that are stable or nearly so from a larger supercell of 128 atoms", "program": "VASP 6.6.1 for the supercells and the alignment of the band edges, and our DFT code for the host's permittivities, gap in HSE06 and competing phases, with our own scripts for the search, the relaxations and the size correction", "known_error": "As it's run here, 23 levels of single acceptors were 0.20 eV from measured ones on average, or 48% of their mean depth, and mostly too deep. It gave no value for 1 more, which may be the harder ones. The tests of the method as it's run here weren't blind: the calculation, and our rules for which values count, were refined after results on those cases had been seen, though nothing was fitted to them. With earlier builds and no larger supercell, a blind test missed our pass mark on 15 acceptors, whose depths were 0.20 eV from measured ones on average (75% of the mean depth), and mostly too large. Localised holes have come out as much as 0.8 eV too deep, which for Zn in Ga₂O₃ was 108% of the measured depth. Formation energies were checked only for 8 interstitial 3d metals in Si, and were 0.43 eV (16%) from measured ones on average, and mostly too low.", "formation_energies": "They are VASP's, all raised by 0.04 eV, which is our DFT code's difference from it on single points at a charge of −1, each with its own elements. That is because VASP's PAW files here are lighter."}, "values": {"host_band_gap_in_HSE06_eV": 5.35, "stable_charges": [2, 1, 0, -1], "further_charges_may_be_stable": true, "transition_levels": [{"charges": "+2/+1", "above_valence_band_eV": 0.88, "below_conduction_band_eV": 4.47}, {"charges": "+1/0", "above_valence_band_eV": null, "below_conduction_band_eV": null}, {"charges": "0/-1", "rests_on": "the carrier's orbital in the distorted cell without it, which avoids self-interaction", "above_valence_band_eV": 2.16, "below_conduction_band_eV": 3.19, "kind": "hole localised at the defect"}], "formation_energy_with_fermi_level_at_valence_band_top_eV": {"+2": 2.67, "+1": 3.55, "0": 4.89, "-1": 7.05}, "formation_energy_with_fermi_level_in_mid_gap_eV": 4.38, "growth_for_these_energies": {"favours_the_defect": "most", "chemical_potentials_from_elements_at_0_K_eV": {"Ba": -0.48, "Sc": -3.33}, "in_equilibrium_with": ["the phases into which the crystal would decompose, in its place", "N₂ gas at 1000 K and 1 bar", "solid Ba₃Al₂N₄ from the Materials Project", "solid AlN from the Materials Project", "solid ScN from the Materials Project"]}, "unpaired_electrons": {"+2": 3, "+1": 2, "0": 1, "-1": 0}, "capture_of_a_carrier": {"charge_before": 0, "captures": "electron", "zero_phonon_line_eV": 3.19, "relaxation_energy_eV": 0.74, "mean_phonon_energy_meV": 66, "huang_rhys_factor": 11.2, "classical_barrier_to_nonradiative_capture_eV": 2.03, "emission_peak_if_radiative_eV": 2.45, "emission_width_at_300_K_eV": 0.56}}, "bader_charges": {"method": "Bader's partition of r²SCAN's density in our DFT code, on VASP's structures and spins, in units of e. They are usually much smaller than formal charges.", "by_the_cell's_charge": {"+3": {"guest": 1.43, "atom_that_it_replaces": 1.87, "nearest_neighbours": [{"element": "N", "count": 4, "mean_charge": -1.79, "in_the_perfect_crystal": -2.34}]}, "+2": {"guest": 1.39, "atom_that_it_replaces": 1.87, "nearest_neighbours": [{"element": "N", "count": 4, "mean_charge": -1.93, "in_the_perfect_crystal": -2.34}]}, "+1": {"guest": 1.34, "atom_that_it_replaces": 1.87, "nearest_neighbours": [{"element": "N", "count": 4, "mean_charge": -2.08, "in_the_perfect_crystal": -2.34}]}, "−1": {"guest": 1.24, "atom_that_it_replaces": 1.87, "nearest_neighbours": [{"element": "N", "count": 4, "mean_charge": -2.38, "in_the_perfect_crystal": -2.34}]}}}, "second_code": {"method": "Our DFT code repeated the stable states in r²SCAN as single points on VASP's structures and spins, with its own PAW files and its own energies of the elements. It then searched each for a lower electronic state, with the spin free and the atoms held. The structures, the band edges, any change in a larger supercell and any hydrogen-like estimate are taken from the first calculation, so those aren't checked. For a localised carrier only the closed shell at its structure was repeated, since its energy is taken from that.", "levels_above_valence_band": {"(+2/+1)": {"VASP_eV": 0.88, "dft_eV": 0.86, "difference_as_percent_of_the_gap": -0.2}, "(0/−1)": {"VASP_eV": 2.16, "difference_as_percent_of_the_gap": -0.6}}, "formation_energy_from_the_elements_in_mid_gap": {"VASP_eV": 7.19, "dft_eV": 7.23, "difference_as_percent": 0.5}, "search_by_charge": {"+3": "It found no state more than 0.05 eV lower.", "+2": "It found no state more than 0.05 eV lower.", "+1": "It found no state more than 0.05 eV lower.", "−1": "It found no state more than 0.05 eV lower."}}}, "HSE06": {"method": {"name": "HSE06 supercell at one k-point, with the atoms relaxed from where r²SCAN left them after a search in PBEsol, and corrected for its size, with r²SCAN's changes of energy in a larger supercell of 128 atoms", "program": "Our DFT code, after the semilocal runs in VASP 6.6.1, with our own scripts for the search, the relaxations and the size correction", "known_error": "As it's run here, 22 levels of single acceptors were 0.12 eV from measured ones on average, or 29% of their mean depth. It gave no value for 2 more, which may be the harder ones. The tests of the method as it's run here weren't blind: the calculation, and our rules for which values count, were refined after results on those cases had been seen, though nothing was fitted to them. It usually binds a localised hole less deeply than the study in r²SCAN does."}, "values": {"host_band_gap_eV": 5.35, "stable_charges": [2, 1, 0, -1], "further_charges_may_be_stable": true, "transition_levels": [{"charges": "+2/+1", "above_valence_band_eV": 0.67, "below_conduction_band_eV": 4.68}, {"charges": "+1/0", "above_valence_band_eV": 1.25, "below_conduction_band_eV": 4.1}, {"charges": "0/-1", "above_valence_band_eV": 1.88, "below_conduction_band_eV": 3.46}], "capture_of_a_carrier": {"charge_before": 0, "captures": "electron", "zero_phonon_line_eV": 3.46, "relaxation_energy_eV": 0.86, "mean_phonon_energy_meV": 69, "huang_rhys_factor": 12.5, "classical_barrier_to_nonradiative_capture_eV": 1.98, "emission_peak_if_radiative_eV": 2.61, "emission_width_at_300_K_eV": 0.61}}}, "DD-RSH-CAM": {"method": {"name": "DD-RSH-CAM supercell at one k-point, with the atoms relaxed from where r²SCAN left them after a search in PBEsol, and corrected for its size, with r²SCAN's changes of energy in a larger supercell of 128 atoms", "program": "Our DFT code, after the semilocal runs in VASP 6.6.1, with our own scripts for the search, the relaxations and the size correction", "known_error": "As it's run here, 20 levels of single acceptors were 0.53 eV from measured ones on average, or 122% of their mean depth, and mostly too deep. We count that as a miss. It gave no value for 4 more, which may be the harder ones. The tests of the method as it's run here weren't blind: the calculation, and our rules for which values count, were refined after results on those cases had been seen, though nothing was fitted to them. Localised holes have come out over 1 eV too deep, which for Li in MgO is over 150% of the measured depth."}, "values": {"host_band_gap_eV": 6.0, "stable_charges": [2, 1, 0, -1], "further_charges_may_be_stable": true, "transition_levels": [{"charges": "+2/+1", "above_valence_band_eV": 1.29, "below_conduction_band_eV": 4.72}, {"charges": "+1/0", "above_valence_band_eV": 1.88, "below_conduction_band_eV": 4.13}, {"charges": "0/-1", "above_valence_band_eV": 2.51, "below_conduction_band_eV": 3.5}], "capture_of_a_carrier": {"charge_before": 0, "captures": "electron", "zero_phonon_line_eV": 3.5, "relaxation_energy_eV": 0.9, "mean_phonon_energy_meV": 68, "huang_rhys_factor": 13.3, "classical_barrier_to_nonradiative_capture_eV": 1.87, "emission_peak_if_radiative_eV": 2.59, "emission_width_at_300_K_eV": 0.63}}}}, "formation_energy_from_the_elements_in_mid_gap": {"about": "The guest comes from its element at 0 K, and any atom that it replaces returns to its own, so no compound limits their chemical potentials. The Fermi level is in the middle of HSE06's gap, and each method has its own lowest charge there. The elements have r²SCAN's structures and magnetic orders in each method, but for weak moments and moves worth under 0.05 eV, and any change that r²SCAN found in a larger supercell is added in each. Unless it's noted otherwise, the r²SCAN and rev-vdW-DF2 values are VASP's, shifted by our DFT code's difference from it on single points in r²SCAN. The HSE06 value comes from the same code and supercells as its levels, with no dispersion forces. The rev-vdW-DF2 value comes from single points in VASP on r²SCAN's structures and spins, at each charge within 0.5 eV of the lowest in r²SCAN. HSE06's and rev-vdW-DF2's formation energies haven't been checked against measurements. HSE06's value rests on elemental Sc, and a hybrid is poorly suited to a metal with partly filled d bands.", "r²SCAN": {"program": "VASP, shifted towards our DFT code", "charge": -1, "energy_eV": 7.23}, "HSE06": {"program": "our DFT code", "charge": -1, "energy_eV": 7.25, "by_charge_with_fermi_level_at_valence_band_top_eV": {"+2": 6.12, "+1": 6.79, "0": 8.04, "−1": 9.92}}, "rev-vdW-DF2": {"program": "VASP, shifted towards our DFT code", "charge": -1, "energy_eV": 6.75}, "agreement": {"on_the_sign": "they agree", "spread_eV": 0.5, "spread_as_percent_of_the_mean_size": 7}}, "explaining_quantities": {"about": "These are for the first supercell, and the charges that came out stable, except those whose energy is only an estimate. Each functional relaxes from the last one's structure, and stops once it's predicted to gain under 8 meV more (16 in r²SCAN, after its first step), so distances may be a few hundredths of an Å off its own minimum, or still the last one's. One k-point can split bonds that should be equal, by as much as 6% for a soft centre in a narrow gap, and so a splitting of that size doesn't show a real distortion. A guest's move off its site may be false too. Orbitals are Kohn–Sham ones at the supercell's one k-point, which misses the band edges, and count from that functional's own valence-band top with no correction for the cell's charge, so they aren't transition levels. The nearest atoms needn't all be bonded.", "host_band_edges_on_r²SCAN's_structure_with_the_mean_potentials_aligned": {"r²SCAN": {"valence_band_top_eV": 0.0, "conduction_band_bottom_eV": 4.67}, "HSE06": {"valence_band_top_eV": -0.62, "conduction_band_bottom_eV": 4.72}}, "host_static_permittivity_in_r²SCAN_principal_values": [8.4, 8.5, 10.1], "r²SCAN": {"moments_and_shares": "within VASP's atomic spheres", "nearest_atoms_of_the_replaced_atom_Å": {"N": [2.03, 2.03, 2.04, 2.07]}, "by_charge": {"+3": {"is_settled": false, "nearest_atoms_Å": {"N": [2.36, 2.36, 2.36, 2.4]}, "guest_off_its_site_Å": 0.06, "largest_move_of_a_host_atom_Å": 0.38, "the_cell's_moment_μB": 4, "moment_on_the_guest_μB": 0.2, "highest_filled_orbital": {"eV": -0.12, "percent_on_the_guest": 0}, "lowest_empty_orbital": {"eV": 1.04, "percent_on_the_guest": 8}}, "+2": {"nearest_atoms_Å": {"N": [2.35, 2.36, 2.36, 2.41]}, "guest_off_its_site_Å": 0.05, "largest_move_of_a_host_atom_Å": 0.37, "the_cell's_moment_μB": 3, "moment_on_the_guest_μB": 0.15, "highest_filled_orbital": {"eV": 0.62, "percent_on_the_guest": 8}, "lowest_empty_orbital": {"eV": 1.18, "percent_on_the_guest": 9}}, "+1": {"nearest_atoms_Å": {"N": [2.34, 2.34, 2.37, 2.43]}, "guest_off_its_site_Å": 0.23, "largest_move_of_a_host_atom_Å": 0.43, "the_cell's_moment_μB": 2, "moment_on_the_guest_μB": 0.12, "highest_filled_orbital": {"eV": 0.69, "percent_on_the_guest": 7}, "lowest_empty_orbital": {"eV": 1.3, "percent_on_the_guest": 11}}, "0": {"nearest_atoms_Å": {"N": [2.32, 2.36, 2.36, 2.45]}, "guest_off_its_site_Å": 0.24, "largest_move_of_a_host_atom_Å": 0.47, "percent_of_the_trapped_carrier_on_the_guest": 14}, "-1": {"nearest_atoms_Å": {"N": [2.36, 2.36, 2.37, 2.46]}, "guest_off_its_site_Å": 0.21, "largest_move_of_a_host_atom_Å": 0.6, "the_cell's_moment_μB": 0, "highest_filled_orbital": {"eV": 1.07, "percent_on_the_guest": 12}, "lowest_empty_orbital": {"eV": 5.32, "percent_on_the_guest": 4}}}}, "HSE06": {"moments_and_shares": "Hirshfeld's and Voronoi's, in our DFT code", "nearest_atoms_of_the_replaced_atom_Å": {"N": [2.02, 2.02, 2.03, 2.07]}, "by_charge": {"+3": {"is_settled": false, "nearest_atoms_Å": {"N": [2.33, 2.35, 2.35, 2.4]}, "guest_off_its_site_Å": 0.05, "largest_move_of_a_host_atom_Å": 0.36, "the_cell's_moment_μB": 4, "moment_on_the_guest_μB": 0.4, "highest_filled_orbital": {"eV": -0.17, "percent_on_the_guest": 0}, "lowest_empty_orbital": {"eV": 1.79, "percent_on_the_guest": 6}}, "+2": {"nearest_atoms_Å": {"N": [2.34, 2.36, 2.36, 2.43]}, "guest_off_its_site_Å": 0.04, "largest_move_of_a_host_atom_Å": 0.36, "the_cell's_moment_μB": 3, "moment_on_the_guest_μB": 0.31, "highest_filled_orbital": {"eV": 0.5, "percent_on_the_guest": 6}, "lowest_empty_orbital": {"eV": 1.98, "percent_on_the_guest": 8}}, "+1": {"nearest_atoms_Å": {"N": [2.34, 2.34, 2.36, 2.43]}, "guest_off_its_site_Å": 0.21, "largest_move_of_a_host_atom_Å": 0.42, "the_cell's_moment_μB": 2, "moment_on_the_guest_μB": 0.21, "highest_filled_orbital": {"eV": 0.62, "percent_on_the_guest": 7}, "lowest_empty_orbital": {"eV": 2.18, "percent_on_the_guest": 9}}, "0": {"nearest_atoms_Å": {"N": [2.34, 2.35, 2.36, 2.44]}, "guest_off_its_site_Å": 0.24, "largest_move_of_a_host_atom_Å": 0.48, "the_cell's_moment_μB": 1, "moment_on_the_guest_μB": 0.11, "highest_filled_orbital": {"eV": 0.78, "percent_on_the_guest": 8}, "lowest_empty_orbital": {"eV": 2.59, "percent_on_the_guest": 11}}, "-1": {"nearest_atoms_Å": {"N": [2.36, 2.36, 2.37, 2.47]}, "guest_off_its_site_Å": 0.2, "largest_move_of_a_host_atom_Å": 0.61, "the_cell's_moment_μB": 0, "highest_filled_orbital": {"eV": 0.98, "percent_on_the_guest": 10}, "lowest_empty_orbital": {"eV": 6.06, "percent_on_the_guest": 4}}}}, "DD-RSH-CAM": {"moments_and_shares": "Hirshfeld's and Voronoi's, in our DFT code", "nearest_atoms_of_the_replaced_atom_Å": {"N": [2.02, 2.02, 2.03, 2.07]}, "by_charge": {"+3": {"is_settled": false, "nearest_atoms_Å": {"N": [2.33, 2.35, 2.35, 2.4]}, "guest_off_its_site_Å": 0.04, "largest_move_of_a_host_atom_Å": 0.35, "the_cell's_moment_μB": 4, "moment_on_the_guest_μB": 0.4, "highest_filled_orbital": {"eV": -0.21, "percent_on_the_guest": 0}, "lowest_empty_orbital": {"eV": 3.0, "percent_on_the_guest": 7}}, "+2": {"nearest_atoms_Å": {"N": [2.34, 2.36, 2.36, 2.42]}, "guest_off_its_site_Å": 0.04, "largest_move_of_a_host_atom_Å": 0.36, "the_cell's_moment_μB": 3, "moment_on_the_guest_μB": 0.31, "highest_filled_orbital": {"eV": 0.48, "percent_on_the_guest": 7}, "lowest_empty_orbital": {"eV": 3.2, "percent_on_the_guest": 8}}, "+1": {"nearest_atoms_Å": {"N": [2.34, 2.34, 2.36, 2.44]}, "guest_off_its_site_Å": 0.2, "largest_move_of_a_host_atom_Å": 0.42, "the_cell's_moment_μB": 2, "moment_on_the_guest_μB": 0.21, "highest_filled_orbital": {"eV": 0.61, "percent_on_the_guest": 7}, "lowest_empty_orbital": {"eV": 3.39, "percent_on_the_guest": 10}}, "0": {"nearest_atoms_Å": {"N": [2.33, 2.36, 2.36, 2.46]}, "guest_off_its_site_Å": 0.23, "largest_move_of_a_host_atom_Å": 0.48, "the_cell's_moment_μB": 1, "moment_on_the_guest_μB": 0.11, "highest_filled_orbital": {"eV": 0.76, "percent_on_the_guest": 8}, "lowest_empty_orbital": {"eV": 3.81, "percent_on_the_guest": 12}}, "-1": {"nearest_atoms_Å": {"N": [2.36, 2.36, 2.37, 2.47]}, "guest_off_its_site_Å": 0.2, "largest_move_of_a_host_atom_Å": 0.6, "the_cell's_moment_μB": 0, "highest_filled_orbital": {"eV": 0.97, "percent_on_the_guest": 10}, "lowest_empty_orbital": {"eV": 6.86, "percent_on_the_guest": 3}}}}}, "structure": {"host": {"relaxed_in": "r²SCAN", "relaxed_by": "our DFT code", "cell": {"a": 10.037, "b": 6.322, "c": 7.426, "beta": 132.42}, "sites": [["Sc", "2a", 0, 0, 0], ["Al", "2a", 0.0914, 0, 0.6677], ["Al", "2a", 0.5068, 0, 0.0055], ["Al", "2a", 0.5827, 0, 0.6645], ["Al", "4b", 0.2545, 0.253, 0.5017], ["Al", "4b", 0.3413, 0.2476, 0.1728], ["N", "2a", 0.2063, 0, 1.0004], ["N", "2a", 0.2828, 0, 0.6684], ["N", "2a", 0.7005, 0, 0.0034], ["N", "2a", 0.7621, 0, 0.6476], ["N", "4b", 0.0329, 0.2643, 0.1804], ["N", "4b", 0.4455, 0.2523, 0.5034]], "starting_structure": "an ordered model of a disordered alloy, made by putting other elements into a structure from the Materials Project or the Crystallography Open Database and relaxing it with the learned potential PET-OMat"}, "defect_in_r²SCAN": {"supercell_vectors_Å": [[-5.012, 6.322, 5.48], [5.012, 6.322, -5.48], [-5.026, 6.322, -5.484]], "the_16_nearest_atoms_from_the_guest_by_charge_Å": {"+3, not settled": [["N", -0.78, 0.0, -2.22], ["N", -0.72, 1.92, 1.17], ["N", -0.72, -1.92, 1.17], ["N", 2.4, 0.0, 0.05], ["N", -2.99, 0.0, 0.05], ["Al", 0.01, -1.64, -2.78], ["Al", 0.01, 1.64, -2.78], ["Al", 2.65, 0.0, -1.88], ["Al", -2.63, -1.64, 1.01], ["Al", -2.63, 1.64, 1.01], ["Al", 2.62, 1.64, 1.04], ["Al", 2.61, -1.64, 1.04], ["Al", 0.02, -3.26, 0.04], ["Al", 0.02, 3.26, 0.04], ["Al", -2.69, 0.0, -1.86], ["Al", 0.03, 1.61, 2.88]], "+2": [["N", -0.8, 0.0, -2.21], ["N", -0.73, 1.91, 1.18], ["N", -0.73, -1.91, 1.18], ["N", 2.41, 0.0, 0.04], ["N", -3.05, 0.0, 0.06], ["Al", 0.03, 1.63, -2.77], ["Al", 0.03, -1.64, -2.77], ["Al", 2.66, 0.0, -1.81], ["Al", 0.04, 3.24, 0.05], ["Al", 2.64, 1.58, 1.01], ["Al", 2.64, -1.58, 1.01], ["Al", 0.04, -3.24, 0.05], ["Al", -2.64, 1.62, 1.02], ["Al", -2.64, -1.62, 1.02], ["Al", -2.71, 0.0, -1.84], ["Al", 0.05, 1.61, 2.88]], "+1": [["N", -0.87, -0.17, -2.16], ["N", -0.81, 1.78, 1.3], ["N", -0.72, -1.92, 1.18], ["N", 2.42, -0.17, 0.13], ["Al", -0.03, 1.47, -2.7], ["Al", -0.03, 3.09, 0.14], ["N", -3.12, -0.16, 0.14], ["Al", 2.63, -0.17, -1.73], ["Al", 2.6, 1.41, 1.1], ["Al", -0.03, -1.8, -2.67], ["Al", -2.7, 1.45, 1.1], ["Al", -2.76, -0.17, -1.75], ["Al", -0.02, 1.43, 2.97], ["Al", -2.56, -1.77, 1.09], ["Al", 2.57, -1.76, 1.1], ["Al", -0.06, -3.32, 0.19]], "0": [["N", -0.91, 0.0, -2.13], ["N", -0.76, 1.81, 1.31], ["N", -0.76, -1.81, 1.31], ["N", 2.44, 0.0, 0.22], ["Al", -0.07, -1.63, -2.61], ["Al", -0.07, 1.63, -2.61], ["Al", 2.61, 0.0, -1.64], ["N", -3.15, 0.0, 0.22], ["Al", -0.09, -3.18, 0.28], ["Al", -0.09, 3.18, 0.28], ["Al", 2.56, 1.59, 1.19], ["Al", 2.56, -1.59, 1.19], ["Al", -2.79, 0.0, -1.66], ["Al", -2.59, -1.6, 1.19], ["Al", -2.59, 1.6, 1.19], ["Al", -0.08, -1.62, 2.98]], "-1": [["N", -0.91, 1.86, 1.15], ["N", -0.91, -1.86, 1.15], ["N", -0.97, 0.0, -2.16], ["N", 2.46, 0.0, 0.03], ["Al", 2.52, 0.0, -1.84], ["Al", 2.49, -1.6, 1.01], ["Al", 2.49, 1.6, 1.01], ["Al", -0.2, -1.55, -2.76], ["Al", -0.2, 1.55, -2.76], ["Al", -0.21, -3.18, 0.1], ["Al", -0.21, 3.18, 0.09], ["Al", -0.19, 1.64, 2.8], ["Al", -0.19, -1.64, 2.8], ["N", -3.28, 0.0, 0.05], ["Al", -2.71, 1.6, 1.0], ["Al", -2.72, -1.6, 1.0]]}}}, "notes": {"on all the methods": ["Charges from +3 to −1 were calculated, in a supercell of 64 atoms whose images lie 9.8 Å apart. There, at one mean-value k-point, away from Γ, VASP relaxed 67 defect structures with PBEsol, and then, with r²SCAN, the best at each charge that the defect held. A relaxation stops, often at its first step in the second functional, once it is predicted to gain under 4 meV more in the first or 8 meV in the second (16 after its first step), and that gain is counted. One that runs out of steps may have up to 50 meV left. The size correction (after Kumagai and Oba) uses a static permittivity of 8.4 to 10.1 by axis. Of the structures in PBEsol, 36 began from random distortions, at charges of +3, +2, +1, 0 and −1. Where PBEsol left other forms near the best there, the lowest few were relaxed in r²SCAN too. That stage found no clearly lower state that is counted.", "Only the nearest neighbours are listed, so longer bonds may be left out.", "Every value leaves out spin–orbit coupling, which in r²SCAN hardly changes the host's gap.", "The host was relaxed with its symmetry kept. On a coarser k-mesh that both codes took, VASP's gap with the supercell's PAW files differs from our DFT code's in HSE06 by −0.011 eV (−0.2%), and in DD-RSH-CAM by −0.051 eV (−0.8%). The conduction-band bottom is set by our DFT code's gap, so depths below it from VASP's cells would change by as much against VASP's own.", "DD-RSH-CAM's share of exact exchange comes from the electronic permittivity in r²SCAN, and wasn't made self-consistent. Fitted to the screening in the random-phase approximation on r²SCAN's bands, its inverse range is 1.42 Å⁻¹.", "The search can still miss a lower structure. In 91 settled defects of a random sample, twelve further random starting structures at each charge that they held lowered the least energy at some Fermi level by over 0.1 eV in 11, in r²SCAN's first supercell. The median of those falls was 0.4 eV (17% of the gap), and the largest 1.9 eV. Counting unstable charges too, 27 of 424 states fell by over 0.1 eV. This record's values include no such further random structures.", "To scale any error here, 0.1 eV is 1.9% of this crystal's gap in HSE06. The tests and other runs of ours that the methods' notes cite mostly used earlier builds of the programs."], "on r²SCAN": ["Aligned by the mean electrostatic potential, HSE06's valence-band top lies 0.62 eV below r²SCAN's, and its conduction-band bottom 0.05 eV above r²SCAN's, whose gap is 4.67 eV with the supercell's settings. Unless it is said below, a deep level stays put while those edges move, so its depth changes by that edge's shift.", "With r²SCAN, VASP also relaxed the states that are stable or nearly so in a larger supercell, of 128 atoms whose images lie 11.9 Å apart, and corrected them likewise. That changed their energies by −0.05 eV at +3, +0.06 eV at +2, +0.04 eV at +1, +0.05 eV at 0, +0.04 eV at 0 with the hole trapped and +0.02 eV at −1. The results include those changes, while the structures and the relaxation that follows a capture are the first cell's. Any other charge takes the change of the nearest one that was repeated without a trapped carrier. Counting from the valence-band top, the first cell alone gave (+3/+2) at 0.43 eV; (+2/+1) at 0.90 eV; (+1/0) unsettled at 1.35 eV; (0/−1) at 2.18 eV. Not all of that is settled. A still larger cell might move (+3/+2) by up to as much again, either way.", "The level (+1/0) isn't settled, since if the localised hole comes out too deep, it comes out too near the valence band. The crossing (+1/−1) doesn't depend on that, and lies 1.75 eV above the valence-band top. At the level (0/−1) the hole is localised on a single N (one with 3 Al and 1 Ba neighbours). Its energy is taken from the orbital that it empties, in the distorted cell with that orbital filled, since r²SCAN would spread it out, and moves with the valence-band top from r²SCAN to HSE06.", "At a charge of −1, it has 4 N at 2.36 to 2.46 Å, where Sc had 4 N at 2.02 to 2.07 Å. At a charge of +1, with two unpaired electrons and 66% of the atoms' spin on two N, it has 4 N at 2.34 to 2.43 Å, where Sc had 4 N at 2.02 to 2.07 Å. At a charge of +2, with three unpaired electrons and 68% of the atoms' spin on three N, it has 4 N at 2.35 to 2.41 Å, where Sc had 4 N at 2.02 to 2.07 Å. At a charge of +3, with four unpaired electrons and 68% of the atoms' spin on four N, it has 4 N at 2.36 to 2.40 Å, where Sc had 4 N at 2.02 to 2.07 Å. At a charge of 0 the defect has the localised hole. 60% of its orbital is on one N, with 14% on one Ba nearby. The N's 3 bonds to Al, of 1.83 Å, lengthen by between 0.07 and 0.09 Å, and its bond to Ba, of 2.37 Å, shortens by 0.06 Å.", "These energies put the crystal 84 meV per atom above its competing phases of other formulas, so it is taken as level with them, which narrows the chemical potentials' range or fixes them.", "At a charge of 0 the defect can capture an electron from the conduction-band bottom, which frees 3.19 eV. The atoms then move, by 2.7 amu^½ Å in mass-weighted distance, and give 0.74 eV to phonons, so the emission peaks at 2.45 eV. Of that relaxation, 0.24 eV is the correction for the cell's size, mostly for the ions' polarisation beyond it. The motion and its forces are only those within the cell. By the forces that set off that motion, the phonons' mean energy is 66 meV, and so the Huang–Rhys factor is 11. That makes the band 0.52 eV wide at half its height in the cold, and 0.56 eV at 300 K. The two states' parabolas cross 2.0 eV up, which is the classical barrier to capture without light. Any error in HSE06's gap passes into these energies. Stiff modes rule the phonons' mean energy, so the Huang–Rhys factor is a lower bound. In our tests of an earlier version of this method in GaN, emission peaks were 0.15 to 0.9 eV too low, or 4 to 26% of its gap.", "At a charge of +3 the last hole lies on the host, is repelled by the defect, and is bound by less than the valence-band top moves from r²SCAN to HSE06, so that charge isn't counted. By this method a hole also traps itself in the perfect crystal, by 0.40 eV, so no more than the rest of its depth binds it to the defect. Whether a charge more positive than +2 is stable isn't known, since that turns on an energy that this method can't give.", "These numbers aren't settled, and are only for information. Counted from the valence-band top, the runs put the level (+3/+2) at 0.54 eV and the level (+1/0) at 1.34 eV.", "N₂ is taken as no richer than at 1000 K and 1 bar, and all else is at 0 K. No growth is in equilibrium with so unstable a crystal. ", "The supercell's shape and volume were held, and the strain around this Ba reaches its images, so the formation energies may be too high or too low.", "HSE06 often makes so wide a gap too narrow, by a few tenths of an eV or, in the widest, by over 2 eV, so levels may lie further from one edge or both than is given, and one just inside the true gap may be missed. The edges' error also passes into the formation energies of charged states, and of those with a shallow or localised carrier.", "The chemical potentials rest on energies at 0 K in r²SCAN, by our DFT code, of the elements, the host and any competing phases, each relaxed within its symmetry and searched for lower magnetic states in small cells. Those phases were picked from lists of known and predicted crystals by earlier calculations and learned potentials' estimates, so one may have been missed. Unmeasured cells that seem to be only the host with a little of the guest weren't counted."], "on HSE06": ["Our DFT code then relaxed the perfect cell and seven of the defect's structures in HSE06, on the same lattice. The perfect cell's atoms moved by up to 0.01 Å, which gained 0.01 eV, and the defect's structures were given the same moves beforehand. The valence-band top and the gap of 5.35 eV are HSE06's by our DFT code for the crystal's own cell, whose atoms were relaxed likewise, but on a k-mesh and with its symmetry kept. That hardly changed the gap.", "A charge of +3 isn't counted, since in r²SCAN the last carrier at +3 lies on the host, and is repelled by the defect.", "At each structure's end our DFT code searched for a lower electronic state, with the net spin free. The atoms were held in that search, so it can miss a state that is lower only once they have moved. For the states that count it found none more than 0.03 eV lower.", "With r²SCAN, VASP also relaxed the states that are stable or nearly so in a larger supercell, of 128 atoms whose images lie 11.9 Å apart, and corrected them likewise. That changed their energies by −0.05 eV at +3, +0.06 eV at +2, +0.04 eV at +1, +0.04 eV at 0 and +0.02 eV at −1. HSE06 wasn't run in that cell, and its energies at those charges are given the same changes. A still larger cell might move a level by up to as much again, either way. Any other charge takes the change of the nearest one that was repeated without a trapped carrier. Where its own hole is spread and not trapped, that state takes the change of the one without it.", "As the Fermi level rises through the gap, the defect's charge seems to go from +3 to +2, then +1, then 0, then −1. (+3/+2) isn't settled, and came out 0.28 eV above the valence-band top and 5.07 eV below the conduction-band bottom. (+2/+1) lies 0.67 eV above the valence-band top and 4.68 eV below the conduction-band bottom. (+1/0) lies 1.25 eV above the valence-band top and 4.10 eV below the conduction-band bottom. (0/−1) lies 1.88 eV above the valence-band top and 3.46 eV below the conduction-band bottom.", "Counting from the valence-band top, the study from r²SCAN's energies, in the same gap, has (+3/+2) at 0.54 eV; (+2/+1) at 0.88 eV; (+1/0) unsettled at 1.34 eV; (0/−1) at 2.16 eV. That study's energy at a charge of 0 isn't plain r²SCAN's, whose self-interaction tends to spread a carrier. The trapped hole's energy is taken from its orbital, as calculated in the same structure without that carrier. Not all of that study's levels are settled.", "At a charge of −1, it has 4 N at 2.36 to 2.47 Å, where Sc had 4 N at 2.02 to 2.06 Å. At a charge of 0, with one unpaired electron and 63% of the atoms' spin on one N, it has 4 N at 2.34 to 2.44 Å, where Sc had 4 N at 2.02 to 2.06 Å. At a charge of +1, with two unpaired electrons and 65% of the atoms' spin on two N, it has 4 N at 2.34 to 2.43 Å, where Sc had 4 N at 2.02 to 2.06 Å. At a charge of +2, with three unpaired electrons and 76% of the atoms' spin on three N and one Ba, it has 4 N at 2.34 to 2.43 Å, where Sc had 4 N at 2.02 to 2.06 Å. At a charge of +3, with four unpaired electrons and 74% of the atoms' spin on four N and one Ba, it has 4 N at 2.33 to 2.40 Å, where Sc had 4 N at 2.02 to 2.06 Å.", "The defect's own relaxation in HSE06 gained 0.01 eV at +3, 0.01 eV at +2, 0.02 eV at +1, 0.01 eV at 0 and 0.01 eV at −1. With self-interaction taken out, the study in r²SCAN traps a hole 2.16 eV from the valence-band top, at a charge of 0. Methods can differ by half an eV or more on such a carrier, even on one structure.", "At a charge of 0 the defect can capture an electron from the conduction-band bottom, which frees 3.46 eV. The atoms then move, by 2.6 amu^½ Å in mass-weighted distance, and give 0.86 eV to phonons, so the emission peaks at 2.61 eV. Of that relaxation, 0.25 eV is the correction for the cell's size, mostly for the ions' polarisation beyond it. The motion and its forces are only those within the cell. By the forces that set off that motion, the phonons' mean energy is 69 meV, and so the Huang–Rhys factor is 12. That makes the band 0.57 eV wide at half its height in the cold, and 0.61 eV at 300 K. The two states' parabolas cross 2.0 eV up, which is the classical barrier to capture without light. Any error in HSE06's gap passes into these energies. Stiff modes rule the phonons' mean energy, so the Huang–Rhys factor is a lower bound. This hybrid's light, as it's calculated here, wasn't checked against measurement.", "That near the valence-band top, and at so high a charge, (+3/+2) may not lie in the gap at all, given the error of the correction for the cell's size.", "HSE06 often makes so wide a gap too narrow, by a few tenths of an eV or, in the widest, by over 2 eV, so levels may lie further from one edge or both than is given, and one just inside the true gap may be missed.", "The search can miss holes that are trapped on separate anions, and the hybrid was given a further start for them only where its notes say so, on one choice of atoms. So a state with several holes may lie lower than any here, by some tenths of an eV or more, which would move or add levels on the valence band's side."], "on DD-RSH-CAM": ["Our DFT code then relaxed the perfect cell and seven of the defect's structures in DD-RSH-CAM, on the same lattice. The perfect cell's atoms moved by up to 0.01 Å, which gained 0.01 eV, and the defect's structures were given the same moves beforehand. The valence-band top and the gap of 6.00 eV are DD-RSH-CAM's by our DFT code for the crystal's own cell, whose atoms were relaxed likewise, but on a k-mesh and with its symmetry kept. That hardly changed the gap. DD-RSH-CAM's share of exact exchange falls from 100% at short range to 22% at long range, which is the inverse of the crystal's electronic permittivity, and is half way between at 0.3 Å.", "A charge of +3 isn't counted, since in r²SCAN the last carrier at +3 lies on the host, and is repelled by the defect.", "At each structure's end our DFT code searched for a lower electronic state, with the net spin free. The atoms were held in that search, so it can miss a state that is lower only once they have moved. For the states that count it found none more than 0.03 eV lower.", "With r²SCAN, VASP also relaxed the states that are stable or nearly so in a larger supercell, of 128 atoms whose images lie 11.9 Å apart, and corrected them likewise. That changed their energies by −0.05 eV at +3, +0.06 eV at +2, +0.04 eV at +1, +0.04 eV at 0 and +0.02 eV at −1. DD-RSH-CAM wasn't run in that cell, and its energies at those charges are given the same changes. A still larger cell might move a level by up to as much again, either way. Any other charge takes the change of the nearest one that was repeated without a trapped carrier. Where its own hole is spread and not trapped, that state takes the change of the one without it.", "As the Fermi level rises through the gap, the defect's charge seems to go from +3 to +2, then +1, then 0, then −1. (+3/+2) isn't settled, and came out 0.86 eV above the valence-band top and 5.14 eV below the conduction-band bottom. (+2/+1) lies 1.29 eV above the valence-band top and 4.72 eV below the conduction-band bottom. (+1/0) lies 1.88 eV above the valence-band top and 4.13 eV below the conduction-band bottom. (0/−1) lies 2.51 eV above the valence-band top and 3.50 eV below the conduction-band bottom.", "Counting from the valence-band top, the study from r²SCAN's energies, in HSE06's gap of 5.3 eV, has (+3/+2) at 0.54 eV; (+2/+1) at 0.88 eV; (+1/0) unsettled at 1.34 eV; (0/−1) at 2.16 eV. That puts (+3/+2) 4.81 eV, (+2/+1) 4.47 eV and (0/−1) 3.19 eV below HSE06's conduction-band bottom. That study's energy at a charge of 0 isn't plain r²SCAN's, whose self-interaction tends to spread a carrier. The trapped hole's energy is taken from its orbital, as calculated in the same structure without that carrier. Not all of that study's levels are settled.", "At a charge of −1, it has 4 N at 2.36 to 2.47 Å, where Sc had 4 N at 2.02 to 2.06 Å. At a charge of 0, with one unpaired electron and 67% of the atoms' spin on one N, it has 4 N at 2.33 to 2.46 Å, where Sc had 4 N at 2.02 to 2.06 Å. At a charge of +1, with two unpaired electrons and 68% of the atoms' spin on two N, it has 4 N at 2.34 to 2.44 Å, where Sc had 4 N at 2.02 to 2.06 Å. At a charge of +2, with three unpaired electrons and 79% of the atoms' spin on three N and one Ba, it has 4 N at 2.34 to 2.42 Å, where Sc had 4 N at 2.02 to 2.06 Å. At a charge of +3, with four unpaired electrons and 78% of the atoms' spin on four N and one Ba, it has 4 N at 2.33 to 2.40 Å, where Sc had 4 N at 2.02 to 2.06 Å.", "The defect's own relaxation in DD-RSH-CAM gained 0.02 eV at +3, 0.02 eV at +2, 0.03 eV at +1, 0.02 eV at 0 and 0.01 eV at −1. With self-interaction taken out, the study in r²SCAN traps a hole 2.16 eV from the valence-band top, at a charge of 0. Methods can differ by half an eV or more on such a carrier, even on one structure.", "At a charge of 0 the defect can capture an electron from the conduction-band bottom, which frees 3.50 eV. The atoms then move, by 2.6 amu^½ Å in mass-weighted distance, and give 0.90 eV to phonons, so the emission peaks at 2.59 eV. Of that relaxation, 0.25 eV is the correction for the cell's size, mostly for the ions' polarisation beyond it. The motion and its forces are only those within the cell. By the forces that set off that motion, the phonons' mean energy is 68 meV, and so the Huang–Rhys factor is 13. That makes the band 0.58 eV wide at half its height in the cold, and 0.63 eV at 300 K. The two states' parabolas cross 1.9 eV up, which is the classical barrier to capture without light. Any error in DD-RSH-CAM's gap passes into these energies. Stiff modes rule the phonons' mean energy, so the Huang–Rhys factor is a lower bound. This hybrid's light, as it's calculated here, wasn't checked against measurement.", "The search can miss holes that are trapped on separate anions, and the hybrid was given a further start for them only where its notes say so, on one choice of atoms. So a state with several holes may lie lower than any here, by some tenths of an eV or more, which would move or add levels on the valence band's side."]}, "run_times": ["HSE06 single point, with a search for lower states, in our DFT code, 2 runs (64 atoms): 54 to 113 s each on 8 vCPUs (AMD EPYC).", "HSE06 relaxation, with a search for lower states, in our DFT code, 8 runs (64 atoms): 65 to 764 s each on 8 vCPUs (AMD EPYC, Intel Xeon).", "HSE06 band edges of the host in our DFT code (16 atoms): 15 s on 16 vCPUs (AMD EPYC).", "HSE06 relaxation of the host's own cell in our DFT code (16 atoms): 73 s on 8 vCPUs (Intel Xeon).", "HSE06 band edges of the host in our DFT code (16 atoms): 43 s on 8 vCPUs (AMD EPYC).", "DD-RSH-CAM single point, with a search for lower states, in our DFT code, 2 runs (64 atoms): 112 to 198 s each on 8 vCPUs (AMD EPYC).", "DD-RSH-CAM relaxation, with a search for lower states, in our DFT code, 8 runs (64 atoms): 95 to 1,317 s each on 8 vCPUs (AMD EPYC, Intel Xeon).", "DD-RSH-CAM band edges of the host in our DFT code (16 atoms): 23 s on 16 vCPUs (AMD EPYC).", "DD-RSH-CAM relaxation of the host's own cell in our DFT code (16 atoms): 127 s on 8 vCPUs (Intel Xeon).", "DD-RSH-CAM band edges of the host in our DFT code (16 atoms): 192 s on 8 vCPUs (Intel Xeon).", "HSE06 single point of a reference in our DFT code, 2 runs (1 to 2 atoms): 30 to 32 s each on 8 vCPUs (AMD EPYC).", "r²SCAN single point, with a search for lower states, in our DFT code, 6 runs (64 atoms): 20 to 163 s each on 8 vCPUs (AMD EPYC, Intel Xeon).", "r²SCAN single point of a reference in our DFT code, 2 runs (1 to 2 atoms): 4 to 8 s each on 8 vCPUs (AMD EPYC)."]}